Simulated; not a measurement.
{"conductor": "PdSi (MnP type)", "space_group": "Pnma (62)", "atoms_in_the_bare_cut's_repeat": "Pd2Si2", "nominal_thickness_nm_at_r²SCAN's_lattice": 0.17, "series": ["The (010) films of PdSi (MnP type)"], "about": "The ballistic conductance counts the channels that are open along the current, with the atoms at rest. It's the most that this perfect periodic structure could pass, with ideal contacts, and isn't a resistivity: a real line conducts far less once it's longer than a mean free path, and roughness can scatter its surface's states most.", "method": "Plane-wave PAW DFT in VASP, in r²SCAN, PBEsol, RPBE and PBEsol+SOC, at 450 eV, with the datasets Si and Pd, about 15 Å of vacuum and no dipole correction. The structure is r²SCAN's, and in PBEsol and RPBE it's scaled evenly to that method's own bulk volume, without being relaxed again. PBEsol+SOC adds spin–orbit coupling to PBEsol's converged potential, without further self-consistency. The self-consistent run, which gives the work function, has a Gaussian smearing of 0.06 eV, and k-points that span 60 Å or more. In its fixed potential we took the bands and their slopes at 213 k-points in r²SCAN, on a mesh that is 2 times as fine near the Fermi level. Our own script then continued each level linearly across its cell of that mesh, found the chemical potential at 300 K, and averaged the number of open channels over the electrons' energies. The bulk's values are calculated likewise, along the same direction. The nominal thickness is that of a layer that holds the conductor's atoms at the bulk's mean volume for an atom. The excess energy is at 0 K, over as much of the bulk crystal as its atoms make. 1 fΩ m² is 10⁻¹⁵ Ω m², and one quantum is 77.5 µS.", "structure_found_by": "It's a flat cut through the crystal. It keeps r²SCAN's bulk lattice along its plane, in the shortest repeat. PBEsol relaxed all its atoms, both as cut and from a shaken start with no symmetry. The shaken one ended no lower, to within 4 meV, so r²SCAN then relaxed the other. Longer repeats and other packings weren't searched, so it needn't be the lowest form, and a real film might reconstruct or break up. r²SCAN's relaxation has 0.1 eV of smearing, and k-points that span 40 Å or more. With those it also tried a start with parallel moments and one with mixed signs. No moment of 0.1 μB stayed that lowers the cell by 3 meV, so the final runs start with no spin.", "tests": "Our sums gave free electrons' exact conductance within 1% in one, two and three dimensions, but they can miscount at a node or a small gap, usually upwards, unless the mesh there is very fine. Several metals' bulk conductances are within about 1% of those that a second code, our DFT code, gave by another method, and CoSi's and CuAl2's within 3%. A finer mesh moved most tested bulks' by at most about 1%. In seven films, of Cu, Ru, Mo, NiAl, MoP, CoSi and NbAs, a cutoff of 600 eV, 5 Å more vacuum, denser k-points or a finer mesh for the bands moved r²SCAN's conductance by at most 1.1%, its excess energy by 0.4% and its work function by 0.03 eV (0.7%). ", "lab_check": "The conductance hasn't been checked against measurements. The work functions missed our check, on 24 clean faces of ten elements, in films of 1.5 nm or more, against Derry, Kern and Worth's recommended values (as arXiv:1902.07811 quotes them). On average r²SCAN's were 0.28 eV (5.9%) off, PBEsol's 0.20 eV (4.2%) and RPBE's 0.41 eV (8.7%), mostly too low, where our mark was 5%. Their changes between faces were 38 to 43% off, against a mark of 35%, though about 89% had the right sign.", "doubts": ["Some of these results are doubtful; see the notes after them."], "results": {"r²SCAN": {"ballistic_conductance_along": {"[100]": {"in_quanta_of_2e2_over_h_per_nm_of_width": 2.0, "per_area_of_the_cross_section_per_fOhm_m2": 0.896, "the_bulk's_per_fOhm_m2": 0.605, "over_the_bulk's": 1.48, "quanta_with_the_chemical_potential_shifted_by_eV": {"-0.2": 2.56, "-0.1": 2.26, "+0.1": 1.3, "+0.2": 1.18}, "conductivity_over_the_bulk's_if_all_states_had_one_lifetime": 0.588}, "[001]": {"in_quanta_of_2e2_over_h_per_nm_of_width": 1.87, "per_area_of_the_cross_section_per_fOhm_m2": 0.842, "the_bulk's_per_fOhm_m2": 0.457, "over_the_bulk's": 1.84, "quanta_with_the_chemical_potential_shifted_by_eV": {"-0.2": 2.51, "-0.1": 2.25, "+0.1": 1.05, "+0.2": 0.831}, "conductivity_over_the_bulk's_if_all_states_had_one_lifetime": 0.846}}, "density_of_states_at_the_chemical_potential_per_eV_and_atom_of_the_conductor": 0.852, "the_bulk's_density_of_states": 0.25, "work_function_eV": 4.7, "excess_energy_eV_per_atom": 1.74, "excess_energy_per_nominal_surface_J_m2": 1.63}, "PBEsol": {"lengths_scaled_by": 0.9943, "ballistic_conductance_along": {"[100]": {"in_quanta_of_2e2_over_h_per_nm_of_width": 2.34, "per_area_of_the_cross_section_per_fOhm_m2": 1.06, "the_bulk's_per_fOhm_m2": 0.604, "over_the_bulk's": 1.75, "quanta_with_the_chemical_potential_shifted_by_eV": {"-0.2": 2.85, "-0.1": 2.62, "+0.1": 1.68, "+0.2": 1.33}, "conductivity_over_the_bulk's_if_all_states_had_one_lifetime": 0.787}, "[001]": {"in_quanta_of_2e2_over_h_per_nm_of_width": 2.23, "per_area_of_the_cross_section_per_fOhm_m2": 1.01, "the_bulk's_per_fOhm_m2": 0.463, "over_the_bulk's": 2.17, "quanta_with_the_chemical_potential_shifted_by_eV": {"-0.2": 2.74, "-0.1": 2.59, "+0.1": 1.41, "+0.2": 0.896}, "conductivity_over_the_bulk's_if_all_states_had_one_lifetime": 1.13}}, "density_of_states_at_the_chemical_potential_per_eV_and_atom_of_the_conductor": 0.91, "the_bulk's_density_of_states": 0.26, "work_function_eV": 4.77, "excess_energy_eV_per_atom": 1.877, "excess_energy_per_nominal_surface_J_m2": 1.77}, "RPBE": {"lengths_scaled_by": 1.0116, "ballistic_conductance_along": {"[100]": {"in_quanta_of_2e2_over_h_per_nm_of_width": 1.84, "per_area_of_the_cross_section_per_fOhm_m2": 0.817, "the_bulk's_per_fOhm_m2": 0.581, "over_the_bulk's": 1.41, "quanta_with_the_chemical_potential_shifted_by_eV": {"-0.2": 2.46, "-0.1": 2.1, "+0.1": 1.15, "+0.2": 1.19}, "conductivity_over_the_bulk's_if_all_states_had_one_lifetime": 0.547}, "[001]": {"in_quanta_of_2e2_over_h_per_nm_of_width": 1.68, "per_area_of_the_cross_section_per_fOhm_m2": 0.747, "the_bulk's_per_fOhm_m2": 0.442, "over_the_bulk's": 1.69, "quanta_with_the_chemical_potential_shifted_by_eV": {"-0.2": 2.4, "-0.1": 2.07, "+0.1": 0.9, "+0.2": 0.822}, "conductivity_over_the_bulk's_if_all_states_had_one_lifetime": 0.72}}, "density_of_states_at_the_chemical_potential_per_eV_and_atom_of_the_conductor": 0.917, "the_bulk's_density_of_states": 0.273, "work_function_eV": 4.54, "excess_energy_eV_per_atom": 1.403, "excess_energy_per_nominal_surface_J_m2": 1.28}, "PBEsol+SOC": {"lengths_scaled_by": 0.9943, "ballistic_conductance_along": {"[100]": {"in_quanta_of_2e2_over_h_per_nm_of_width": 2.33, "per_area_of_the_cross_section_per_fOhm_m2": 1.05, "the_bulk's_per_fOhm_m2": 0.601, "over_the_bulk's": 1.75, "quanta_with_the_chemical_potential_shifted_by_eV": {"-0.2": 2.84, "-0.1": 2.61, "+0.1": 1.68, "+0.2": 1.33}, "conductivity_over_the_bulk's_if_all_states_had_one_lifetime": 0.793}, "[001]": {"in_quanta_of_2e2_over_h_per_nm_of_width": 2.21, "per_area_of_the_cross_section_per_fOhm_m2": 0.999, "the_bulk's_per_fOhm_m2": 0.462, "over_the_bulk's": 2.16, "quanta_with_the_chemical_potential_shifted_by_eV": {"-0.2": 2.72, "-0.1": 2.57, "+0.1": 1.41, "+0.2": 0.897}, "conductivity_over_the_bulk's_if_all_states_had_one_lifetime": 1.13}}, "density_of_states_at_the_chemical_potential_per_eV_and_atom_of_the_conductor": 0.908, "the_bulk's_density_of_states": 0.261}}, "agreement_on_the_conductance_per_area": {"[100]": {"range_across_methods_as_percent_of_their_mean": 25, "it_is": "above the bulk's in every method"}, "[001]": {"range_across_methods_as_percent_of_their_mean": 29, "it_is": "above the bulk's in every method"}}, "inside_the_film": {"about": "In r²SCAN. The shares of the conductance along [100] weigh each state by its projections on the atoms' spheres, which favour d orbitals.", "layers": 1, "percent_of_the_conductance_by_layer_from_the_top": [["Pd2Si2", 100.0]]}, "structure_in_r²SCAN": {"repeat_A": [[5.5894, 0.0, 0.0], [0.0, 6.1375, 0.0]], "currents'_directions": {"[100]": [1.0, 0.0, 0.0], "[001]": [0.0, -1.0, 0.0]}, "atoms_A": [["Pd", 3.04, -2.367, 7.5], ["Pd", 5.834, -0.702, 7.5], ["Si", 3.55, -0.185, 7.5], ["Si", 0.755, -2.883, 7.5]]}, "notes_on_the_results": {"doubts": ["As cut, this single layer is a row of separate chains, rather than a bonded sheet.", "An atom moved by 0.7 Å from the ideal cut, so this has partly rebuilt itself, and may no longer have the named faces or the crystal's packing."]}, "run_times": ["r²SCAN relaxation of a bulk crystal, in VASP, 2 runs (8 atoms): 133 to 293 s each on 16 vCPUs (AMD EPYC).", "r²SCAN bands of a bulk crystal, in VASP (8 atoms): 978 s on 32 vCPUs (AMD EPYC).", "PBEsol relaxation of a bulk crystal, in VASP, 2 runs (8 atoms): 43 to 218 s each on 16 vCPUs (Intel Xeon).", "PBEsol bands of a bulk crystal, in VASP (8 atoms): 445 s on 32 vCPUs (AMD EPYC).", "RPBE relaxation of a bulk crystal, in VASP, 2 runs (8 atoms): 90 to 262 s each on 16 vCPUs (AMD EPYC, Intel Xeon).", "RPBE bands of a bulk crystal, in VASP (8 atoms): 380 s on 32 vCPUs (AMD EPYC).", "PBEsol bands with spin–orbit coupling of a bulk crystal, in VASP (8 atoms): 1,431 s on 32 vCPUs (AMD EPYC).", "PBEsol relaxation of a film, in VASP, 2 runs (4 atoms): 109 to 272 s each on 16 vCPUs (AMD EPYC, Intel Xeon).", "r²SCAN relaxation of a film, in VASP (4 atoms): 125 s on 16 vCPUs (AMD EPYC).", "r²SCAN single point of a film, in VASP, 2 runs (4 atoms): 266 to 840 s each on 16 vCPUs (AMD EPYC, Intel Xeon).", "r²SCAN bands of a film, in VASP (4 atoms): 611 s on 16 vCPUs (AMD EPYC).", "r²SCAN single point of a bulk crystal, in VASP (8 atoms): 661 s on 16 vCPUs (AMD EPYC).", "PBEsol bands of a film, in VASP (4 atoms): 316 s on 16 vCPUs (AMD EPYC).", "PBEsol single point of a bulk crystal, in VASP (8 atoms): 133 s on 16 vCPUs (AMD EPYC).", "RPBE bands of a film, in VASP (4 atoms): 265 s on 16 vCPUs (AMD EPYC).", "RPBE single point of a bulk crystal, in VASP (8 atoms): 203 s on 16 vCPUs (Intel Xeon).", "PBEsol bands with spin–orbit coupling of a film, in VASP (4 atoms): 1,033 s on 16 vCPUs (AMD EPYC)."]}